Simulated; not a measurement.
{"formula": "RbSbF6", "space_group": "R-3", "property": "refractive index and optical absorption", "method": {"name": "r²SCAN by independent particles, moved to HSE06's gap, without excitons, local fields, phonons or spin–orbit coupling", "program": "our DFT code", "known_error": "In our tests on 54 crystals with direct gaps over 1.2 eV, it missed the refractive index measured below the gap by 3% on average, while Abbe numbers were about a quarter too high, and absorption near the edge was often only half the measured."}, "notes": ["If p, d or f levels of Sb form a band edge, spin–orbit coupling mixes them, which can brighten a weak or forbidden transition, though not one that parity forbids, and can shrink the spread between polarisations.", "The onsets rest on HSE06's gap, which is too narrow in such halides, and leave out excitons, which lower a real edge and so take back part of that error. In our tests on five, that gap lay from 1.5 eV under the measured edge of absorption to 0.3 above it.", "The remaining notes are on the crystal's structure and ground state.", "The gap of a halide in r²SCAN is typically 25 to 35% too narrow, by our tests."], "values": {"refractive_index_at_long_wavelengths": 1.43, "electronic_permittivity": 2.04, "refractive_index_at_589_nm": 1.44, "refractive_index_at_589_nm_by_polarisation": {"across c": 1.43, "along c": 1.44}, "birefringence_at_long_wavelengths": 0.01, "birefringence_at_589_nm": 0.01, "abbe_number": 94, "onset_of_direct_absorption_at_1_per_μm_eV": 8.07, "onset_above_band_gap_eV": 0.31, "onset_of_direct_absorption_at_10_per_μm_eV": 8.43, "direct_absorption_at_589_nm_per_μm": 0, "efficiency_of_an_ideal_solar_cell_0.5_μm_thick_by_direct_absorption_percent": 0.0}, "structure": {"cell": {"a": 7.616, "c": 7.703}, "sites": [["Rb", "3a", 0, 0, 0], ["Sb", "3b", 0, 0, 0.5], ["F", "18f", 0.0585, 0.2236, 0.6454]], "relaxed_in": "r²SCAN", "starting_structure": "a calculated one from the Materials Project"}, "ground_state": {"method": "r²SCAN", "program": "our DFT code", "energy_above_hull_meV_per_atom": 0, "magnetic_order": "none"}, "repeats": [{"of": "an absorption spectrum", "report": ["Optical spectrum by independent particles, in VASP with r²SCAN, on the structure that r²SCAN relaxed in our DFT code, without excitons, local fields, phonons or spin–orbit coupling. It takes from our DFT code what the highest bands add to ε₁. VASP's own direct gap at our DFT code's k-point is 6.27 eV, against 6.28 in our DFT code. VASP's spectrum is moved to the first run's gaps in HSE06, which weren't repeated here.", "It gives: Kane energy of the transition across the least direct gap, 0.00 eV; photon energy at which absorption reaches 1 per μm, 8.10 eV; height of the onset of absorption above the band gap, 0.35 eV; absorption coefficient at 589 nm, 0.00 per μm; spread of the onset of absorption between polarisations, 0.28 eV; refractive index at 589 nm, 1.44; birefringence at 589 nm, 0.010; electronic permittivity by independent particles, 2.05; Abbe number, 95.3; long-wave birefringence by independent particles, 0.010; limiting solar efficiency of a film 500 nm thick, 0.0%."]}], "notes_on_the_results": {"notes": ["Every transition is moved up by 1.49 eV, which makes the least direct gap 7.77 eV, as in HSE06. That is also its band gap, to within 0.02 eV.", "The transition across r²SCAN's least direct gap, at Γ, is forbidden or nearly so: its Kane energy 2|p|²/m is under 0.01 eV. The first transition at that point whose mean Kane energy is 1 eV or more lies 0.32 eV higher.", "Some polarisation reaches 1 per μm at 8.06 eV, and at 8.34 eV all of them do, a spread of 0.29 eV. By axis, it is first reached at 8.06 eV across c and 8.34 eV along c.", "Up to 15 eV, the mean ε₂, smoothed, has peaks of 1.5 at 9.3 eV, 3.3 at 11.9 eV and 1.9 at 13.6 eV."]}, "run_times": {"this_property": ["Our DFT code, HSE06 single point with band energies (8 atoms, 54 k-points, bands at 3 k-points): 9 s on 16 vCPUs (AMD EPYC).", "Our DFT code, r²SCAN single point with independent-particle optics, 2 runs (8 atoms, 128 k-points): 5 s (1 k-point for the optics, 19 empty bands) and 3.0 min (29 empty bands) on 4 vCPUs (AMD EPYC).", "Together these used 15 vCPU-minutes."]}}